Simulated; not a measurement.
{"formula": "SrMgZn2O4", "space_group": "I-42m", "property": "band gap under pressure", "method": {"name": "r²SCAN, from cells of slightly less and more volume with the shape and atoms relaxed, at 0 K", "program": "dft", "known_error": "In our tests of r²SCAN on nine mostly stiff crystals without moments, the gap's dE/d ln V was on average 1.0 eV from the measured one and its dE/dP 7 meV per GPa, though a soft crystal's error per GPa can be many times that."}, "notes": ["The remaining notes are on the crystal's structure and ground state.", "The gap of an oxide of Zn, Cd, In or tetravalent Sn in r²SCAN is often half the real one."], "caution": "Some of these results are doubtful; see the notes after them.", "values": {"gap_slope_with_pressure_meV_per_GPa": 6.2, "gap_slope_with_log_volume_eV": -0.49, "least_direct_gap_slope_with_log_volume_eV": -2.5, "hydrostatic_bulk_modulus_GPa": 79.6}, "structure": {"cell": {"a": 5.308, "c": 7.206}, "sites": [["Sr", "2a", 0, 0, 0], ["Mg", "2b", 0, 0, 0.5], ["Zn", "4d", 0, 0.5, 0.25], ["O", "8i", 0.212, 0.212, 0.3421]], "relaxed_in": "r²SCAN", "starting_structure": "a calculated one from the Alexandria database"}, "ground_state": {"method": "r²SCAN", "program": "dft", "energy_above_hull_meV_per_atom": 118, "band_gap_eV": 2.0, "magnetic_order": "none"}, "notes_on_the_results": {"notes": ["With 2% less and more volume (steps of 0.02 in ln V), and the shape and atoms relaxed, the pressure changes by +1.73 and −1.45 GPa, which is a bulk modulus of 79.6 GPa. Each 1% of volume changes a by −0.06% and c by 1.13%.", "The r²SCAN gap changes by +12 meV when squeezed and by −8 meV when stretched, so dE/d ln V is −0.49 eV and dE/dP is 6.2 meV per GPa.", "The least direct gap changes by +49 meV when squeezed and by −51 meV when stretched, so its dE/d ln V is −2.50 eV and its dE/dP is 31.4 meV per GPa.", "A slope of under 1 eV in the volume is within the method's error, so even its sign is unsure."]}, "run_times": {"this_property": ["r²SCAN relaxation in a fixed cell, 7 runs (8 atoms, 7×7×7 k-mesh): from 9 s (1 step) to 33 s (3 steps) on 4 vCPUs (Intel Xeon), summing to 2.3 min.", "r²SCAN single point with band energies, 3 runs (8 atoms, 5×5×5 k-mesh, bands at 38 k-points): 8 to 9 s each on 4 vCPUs (Intel Xeon), summing to 26 s.", "Together these used 11 vCPU-minutes."]}}